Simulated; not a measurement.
{"formula": "La2AgZn2", "space_group": "P4/mbm", "property": "relaxed structure and formation energy", "method": {"name": "r²SCAN", "program": "dft", "known_error": "On alloys and other crystals with few anions or none in our tests, it missed measured formation enthalpies by 0.05 eV per atom and volumes by 1.5% on average. Its competing phases and elements may have used any of our builds. Put on one zero, their energies agreed within 0.13 meV per atom in nine of ten, but about one magnetic run in fifty ended in another state."}, "notes": ["A learned potential took the relaxation's first steps, and DFT finished it. No distortion of lower symmetry was looked for, except any that an order of spins or orbitals brings, so the crystal may be unstable against one.", "The hull is built from a list of measured and predicted phases of these elements, in the same method. Most of those were relaxed by a learned potential and then loosely by DFT, which in a few left the potential's cell as it was.", "In our tests the cohesive energies of 22 transition metals missed by 0.4 eV per atom on average, and a compound carries its elements' errors in proportion.", "The states at the Fermi level are averaged over about 0.1 eV.", "The formation energy is relative to double hcp La, fcc Ag and hcp Zn.", "Our list of phases has no other structure of this formula, so none was compared."], "values": {"formation_energy_eV_per_atom": -0.276, "energy_above_hull_meV_per_atom": 72, "cohesive_energy_eV_per_atom": 3.01, "band_gap_eV": 0.0, "states_at_fermi_level_per_eV_per_atom": 0.81, "unenhanced_sommerfeld_coefficient_mJ_per_K2_per_mol_of_atoms": 1.92, "density_g_per_cm3": 7.03, "volume_Å3_per_atom": 24.4, "magnetic_order": "none", "dimensions_of_bonding": 3, "is_polar": false, "nearest_neighbours_Å": {"Zn–Zn": 2.72, "Ag–Zn": 2.81, "La–Zn": 3.14}, "neighbours": {"La": "6 Zn (2 at 3.14 and 4 at 3.18 Å), 5 La (1 at 3.31 and 4 at 3.82 Å) and 4 Ag at 3.58 Å", "Ag": "4 Zn at 2.81 Å and 8 La at 3.58 Å [cuboctahedron]", "Zn": "1 Zn at 2.72 Å, 2 Ag at 2.81 Å and 6 La (2 at 3.14 and 4 at 3.18 Å)"}, "lowest_mixture_of_other_formulas": [{"formula": "LaZn2", "space_group": "Imma", "share_of_atoms": 0.6, "formation_energy_eV_per_atom": -0.4, "structure_is_from": "the Materials Project"}, {"formula": "LaAg", "space_group": "Pnma", "share_of_atoms": 0.4, "formation_energy_eV_per_atom": -0.268, "structure_is_by_analogy": true}], "energy_above_that_mixture_meV_per_atom": 72}, "structure": {"cell": {"a": 7.207, "c": 4.698}, "sites": [["La", "4g", 0.1622, 0.6622, 0], ["Ag", "2b", 0, 0, 0.5], ["Zn", "4h", 0.3667, 0.8667, 0.5]], "relaxed_in": "r²SCAN", "before_relaxation": {"source": "a calculated one from the Alexandria database", "space_group": "P4/mbm", "cell": {"a": 7.31, "c": 4.643}, "sites": [["La", "4g", 0.1637, 0.6637, 0], ["Ag", "2b", 0, 0, 0.5], ["Zn", "4h", 0.3671, 0.8671, 0.5]]}}, "notes_on_the_results": {"notes": ["No lower state came from starting with parallel or opposed spins."]}, "run_times": {"relaxation_and_ground_state": ["The learned potential PET-MAD, first guess at the structure, which DFT may not use (10 atoms): 13 s on 4 vCPUs (AMD EPYC).", "r²SCAN single point, 10 runs: from 11 s (10 atoms, 128 k-points, light settings) to 60 s (20 atoms, 64 k-points, spin-polarised, light settings) on 4 vCPUs (Intel Xeon), summing to 6.4 min.", "r²SCAN single point (20 atoms, 4×4×4 k-mesh, spin-polarised, light settings): 13 s on 16 vCPUs (AMD EPYC).", "r²SCAN relaxation, 2 runs (10 atoms, 160 k-points): 6 s (2 steps) and 7 s (7 steps) on 16 vCPUs (AMD EPYC).", "r²SCAN single point with band energies (10 atoms, 180 k-points, bands at 118 k-points): 26 s on 16 vCPUs (Intel Xeon).", "Together these used 40 vCPU-minutes."]}}